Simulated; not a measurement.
{"material": "amorphous Sr₀.₈B₀.₂O₁.₁ on GaN", "family": "amorphous insulators on GaN and silicon carbide", "design": {"channel": "GaN", "host": "Sr", "guest": "B", "share": 0.2, "nitrogen": 0}, "what": "one periodic stack of amorphous Sr₀.₈B₀.₂O₁.₁ and GaN(0001), with two interfaces", "formula": "Ga120Sr40B10H18N120O64", "method": "Quenched from the melt with the learned potential PET-MAD, and partly relaxed in r²SCAN with the channel's inner planes held. The barriers use this stack's line-up, HSE06 edges for the channel, and dielectric-dependent PBE0 edges for the vibrating glass. The channel is two mirrored halves, whose backs are capped with hydrogen and face each other across a gap.", "check_against_measurements": {"summary": "Barriers for holes were compared with 18 photoemission values from three groups, mostly of simple oxides on GaN. A change of insulator within one group's values was 0.63 eV off, against 1.03 eV for predicting no change, but among the metal oxides alone it was hardly better than predicting no change. Barriers for electrons failed the same check (1.6 eV off, no better than no change), and oxynitrides, the interface's own dipole and the other properties are unchecked.", "properties": {"barrier for holes": {"bar": "missed, with an error in a change of 0.63 eV, where 0.5 was allowed and predicting no change gives 1.03", "least_change_taken_as_resolved": "0.65 eV"}}, "failed": {"barrier for electrons": "an error in a change of 1.63 eV, against a bar of 0.50 and 1.60 for predicting no change"}}, "known_limit": "Against 12 measured cases on GaN and SiC, ten of this method's conduction edges were within about 0.8 eV, as often high as low. MgO's was about 3 eV too low, and that of an oxide of Al and Ti 1.5 eV too high. So a change in the barrier for electrons between insulators was no better than predicting none.", "caveats": ["By our own rule, a cell is partly crystallised if its cations' strongest Bragg peak is over half a perfect crystal's. Glassy ones have 0.15 to 0.4 of it, and some lie between.", "The hybrid's gaps of these glasses can miss those of real films by about 2 eV either way. Silica's is 9.9 eV against a measured 8.9 (Afanas'ev and Stesmans, 2000), and MgO's barriers on GaN are 2.3 eV for holes and 0.1 for electrons, against a measured 1.2 and 2.8 (Supardan and colleagues, 2019)."], "quench_ps": 13.8, "partly_crystallised": false, "strongest_bragg_peak_of_the_cations": 0.316, "barriers_ev": {"electrons": 2.066, "holes": -0.103}, "r2scan_gap_at_one_k_point_ev": 0.86, "largest_force_left_ev_angstrom": 0.343, "structure_from_learned_potential": {"lattice_angstrom": [[9.567, 5.524, 0.0], [-9.567, 5.524, 0.0], [0.0, 0.0, 49.406]], "sites_fractional": [["Ga", 0.9946, 0.4966, 0.5724], ["Ga", 0.1698, 0.8351, 0.5618], ["Ga", 0.0057, 0.0113, 0.5684], ["Ga", 0.1746, 0.3338, 0.5671], ["Ga", 0.3306, 0.6678, 0.5698], ["Ga", 0.3305, 0.1504, 0.5703], ["Ga", 0.5, 0.4995, 0.5681], ["Ga", 0.6651, 0.831, 0.5592], ["Ga", 0.5135, 0.9987, 0.5697], ["Ga", 0.6632, 0.334, 0.5715], ["Ga", 0.8369, 0.6737, 0.571], ["Ga", 0.8335, 0.1686, 0.5603], ["N", 0.1604, 0.6619, 0.5558], ["N", 0.3441, 0.9945, 0.5545], ["N", 0.1727, 0.1668, 0.5546], ["N", 0.3333, 0.5038, 0.5551], ["N", 0.4976, 0.8286, 0.5536], ["N", 0.4943, 0.3265, 0.5563], ["N", 0.6708, 0.6666, 0.5542], ["N", 0.8344, 0.9999, 0.5541], ["N", 0.6682, 0.171, 0.5544], ["N", 0.8319, 0.5027, 0.5571], ["N", 0.0044, 0.8425, 0.5557], ["N", 0.0042, 0.3343, 0.5555], ["Ga", 0.1656, 0.664, 0.5155], ["Ga", 0.336, 0.0014, 0.5149], ["Ga", 0.1687, 0.167, 0.5154], ["Ga", 0.3341, 0.5011, 0.5157], ["Ga", 0.4968, 0.8327, 0.5143], ["Ga", 0.4992, 0.3318, 0.5166], ["Ga", 0.6671, 0.6635, 0.5145], ["Ga", 0.8352, 0.0003, 0.5133], ["Ga", 0.6644, 0.1679, 0.5148], ["Ga", 0.8329, 0.4997, 0.5171], ["Ga", 0.9987, 0.8337, 0.5152], ["Ga", 0.003, 0.3365, 0.515], ["N", 0.0, 0.5, 0.5024], ["N", 0.1667, 0.8333, 0.5024], ["N", 0.0, 0.0, 0.5024], ["N", 0.1667, 0.3333, 0.5024], ["N", 0.3333, 0.6667, 0.5024], ["N", 0.3333, 0.1667, 0.5024], ["N", 0.5, 0.5, 0.5024], ["N", 0.6667, 0.8333, 0.5024], ["N", 0.5, 0.0, 0.5024], ["N", 0.6667, 0.3333, 0.5024], ["N", 0.8333, 0.6667, 0.5024], ["N", 0.8333, 0.1667, 0.5024], ["Ga", 0.0, 0.5, 0.4628], ["Ga", 0.1667, 0.8333, 0.4628], ["Ga", 0.0, 0.0, 0.4628], ["Ga", 0.1667, 0.3333, 0.4628], ["Ga", 0.3333, 0.6667, 0.4628], ["Ga", 0.3333, 0.1667, 0.4628], ["Ga", 0.5, 0.5, 0.4628], ["Ga", 0.6667, 0.8333, 0.4628], ["Ga", 0.5, 0.0, 0.4628], ["Ga", 0.6667, 0.3333, 0.4628], ["Ga", 0.8333, 0.6667, 0.4628], ["Ga", 0.8333, 0.1667, 0.4628], ["N", 0.1667, 0.6667, 0.4498], ["N", 0.3333, 1.0, 0.4498], ["N", 0.1667, 0.1667, 0.4498], ["N", 0.3333, 0.5, 0.4498], ["N", 0.5, 0.8333, 0.4498], ["N", 0.5, 0.3333, 0.4498], ["N", 0.6667, 0.6667, 0.4498], ["N", 0.8333, 1.0, 0.4498], ["N", 0.6667, 0.1667, 0.4498], ["N", 0.8333, 0.5, 0.4498], ["N", 0.0, 0.8333, 0.4498], ["N", 1.0, 0.3333, 0.4498], ["Ga", 0.1667, 0.6667, 0.4102], ["Ga", 0.3333, 1.0, 0.4102], ["Ga", 0.1667, 0.1667, 0.4102], ["Ga", 0.3333, 0.5, 0.4102], ["Ga", 0.5, 0.8333, 0.4102], ["Ga", 0.5, 0.3333, 0.4102], ["Ga", 0.6667, 0.6667, 0.4102], ["Ga", 0.8333, 1.0, 0.4102], ["Ga", 0.6667, 0.1667, 0.4102], ["Ga", 0.8333, 0.5, 0.4102], ["Ga", 0.0, 0.8333, 0.4102], ["Ga", 1.0, 0.3333, 0.4102], ["N", 0.0, 0.5, 0.3972], ["N", 0.1667, 0.8333, 0.3972], ["N", 0.0, 0.0, 0.3972], ["N", 0.1667, 0.3333, 0.3972], ["N", 0.3333, 0.6667, 0.3972], ["N", 0.3333, 0.1667, 0.3972], ["N", 0.5, 0.5, 0.3972], ["N", 0.6667, 0.8333, 0.3972], ["N", 0.5, 0.0, 0.3972], ["N", 0.6667, 0.3333, 0.3972], ["N", 0.8333, 0.6667, 0.3972], ["N", 0.8333, 0.1667, 0.3972], ["Ga", 0.0, 0.5, 0.3576], ["Ga", 0.1667, 0.8333, 0.3576], ["Ga", 0.0, 0.0, 0.3576], ["Ga", 0.1667, 0.3333, 0.3576], ["Ga", 0.3333, 0.6667, 0.3576], ["Ga", 0.3333, 0.1667, 0.3576], ["Ga", 0.5, 0.5, 0.3576], ["Ga", 0.6667, 0.8333, 0.3576], ["Ga", 0.5, 0.0, 0.3576], ["Ga", 0.6667, 0.3333, 0.3576], ["Ga", 0.8333, 0.6667, 0.3576], ["Ga", 0.8333, 0.1667, 0.3576], ["N", 0.1667, 0.6667, 0.3447], ["N", 0.3333, 1.0, 0.3447], ["N", 0.1667, 0.1667, 0.3447], ["N", 0.3333, 0.5, 0.3447], ["N", 0.5, 0.8333, 0.3447], ["N", 0.5, 0.3333, 0.3447], ["N", 0.6667, 0.6667, 0.3447], ["N", 0.8333, 1.0, 0.3447], ["N", 0.6667, 0.1667, 0.3447], ["N", 0.8333, 0.5, 0.3447], ["N", 0.0, 0.8333, 0.3447], ["N", 1.0, 0.3333, 0.3447], ["H", 0.3333, 1.0, 0.324], ["H", 0.1667, 0.1667, 0.324], ["H", 0.3333, 0.5, 0.324], ["H", 0.5, 0.8333, 0.324], ["H", 0.6667, 0.6667, 0.324], ["H", 0.6667, 0.1667, 0.324], ["H", 0.8333, 0.5, 0.324], ["H", 0.0, 0.8333, 0.324], ["H", 1.0, 0.3333, 0.324], ["Ga", 0.0236, 0.4968, 0.0028], ["Ga", 0.1651, 0.8276, 0.9946], ["Ga", 0.9996, 0.0087, 0.9957], ["Ga", 0.1617, 0.3445, 0.0009], ["Ga", 0.3505, 0.6676, 0.0007], ["Ga", 0.3412, 0.1911, 0.9992], ["Ga", 0.4878, 0.4802, 0.9999], ["Ga", 0.639, 0.8106, 0.9997], ["Ga", 0.5009, 0.0057, 0.9973], ["Ga", 0.6848, 0.3369, 0.9979], ["Ga", 0.8357, 0.6689, 0.9959], ["Ga", 0.8261, 0.1561, 0.0089], ["N", 0.1812, 0.6727, 0.0125], ["N", 0.3299, 0.0077, 0.0084], ["N", 0.1661, 0.1751, 0.0113], ["N", 0.3339, 0.4969, 0.0145], ["N", 0.4984, 0.8439, 0.0147], ["N", 0.5174, 0.3334, 0.0141], ["N", 0.6619, 0.6553, 0.0111], ["N", 0.8212, 0.9842, 0.011], ["N", 0.6649, 0.1661, 0.0138], ["N", 0.8518, 0.5074, 0.0107], ["N", 0.0017, 0.8387, 0.0096], ["N", 0.9915, 0.3207, 0.0168], ["Ga", 0.1699, 0.6698, 0.0523], ["Ga", 0.3323, 0.0006, 0.0504], ["Ga", 0.1665, 0.1672, 0.0517], ["Ga", 0.334, 0.5001, 0.0534], ["Ga", 0.5, 0.8354, 0.0532], ["Ga", 0.5023, 0.3331, 0.0529], ["Ga", 0.6666, 0.6644, 0.0516], ["Ga", 0.8323, 0.9949, 0.0527], ["Ga", 0.6634, 0.1666, 0.0533], ["Ga", 0.8352, 0.5014, 0.0513], ["Ga", 0.0008, 0.8337, 0.0503], ["Ga", 0.0005, 0.3333, 0.0553], ["N", 0.0, 0.5, 0.0655], ["N", 0.1667, 0.8333, 0.0655], ["N", 0.0, 0.0, 0.0655], ["N", 0.1667, 0.3333, 0.0655], ["N", 0.3333, 0.6667, 0.0655], ["N", 0.3333, 0.1667, 0.0655], ["N", 0.5, 0.5, 0.0655], ["N", 0.6667, 0.8333, 0.0655], ["N", 0.5, 0.0, 0.0655], ["N", 0.6667, 0.3333, 0.0655], ["N", 0.8333, 0.6667, 0.0655], ["N", 0.8333, 0.1667, 0.0655], ["Ga", 0.0, 0.5, 0.1051], ["Ga", 0.1667, 0.8333, 0.1051], ["Ga", 0.0, 0.0, 0.1051], ["Ga", 0.1667, 0.3333, 0.1051], ["Ga", 0.3333, 0.6667, 0.1051], ["Ga", 0.3333, 0.1667, 0.1051], ["Ga", 0.5, 0.5, 0.1051], ["Ga", 0.6667, 0.8333, 0.1051], ["Ga", 0.5, 0.0, 0.1051], ["Ga", 0.6667, 0.3333, 0.1051], ["Ga", 0.8333, 0.6667, 0.1051], ["Ga", 0.8333, 0.1667, 0.1051], ["N", 0.1667, 0.6667, 0.1181], ["N", 0.3333, 1.0, 0.1181], ["N", 0.1667, 0.1667, 0.1181], ["N", 0.3333, 0.5, 0.1181], ["N", 0.5, 0.8333, 0.1181], ["N", 0.5, 0.3333, 0.1181], ["N", 0.6667, 0.6667, 0.1181], ["N", 0.8333, 1.0, 0.1181], ["N", 0.6667, 0.1667, 0.1181], ["N", 0.8333, 0.5, 0.1181], ["N", 0.0, 0.8333, 0.1181], ["N", 1.0, 0.3333, 0.1181], ["Ga", 0.1667, 0.6667, 0.1577], ["Ga", 0.3333, 1.0, 0.1577], ["Ga", 0.1667, 0.1667, 0.1577], ["Ga", 0.3333, 0.5, 0.1577], ["Ga", 0.5, 0.8333, 0.1577], ["Ga", 0.5, 0.3333, 0.1577], ["Ga", 0.6667, 0.6667, 0.1577], ["Ga", 0.8333, 1.0, 0.1577], ["Ga", 0.6667, 0.1667, 0.1577], ["Ga", 0.8333, 0.5, 0.1577], ["Ga", 0.0, 0.8333, 0.1577], ["Ga", 1.0, 0.3333, 0.1577], ["N", 0.0, 0.5, 0.1707], ["N", 0.1667, 0.8333, 0.1707], ["N", 0.0, 0.0, 0.1707], ["N", 0.1667, 0.3333, 0.1707], ["N", 0.3333, 0.6667, 0.1707], ["N", 0.3333, 0.1667, 0.1707], ["N", 0.5, 0.5, 0.1707], ["N", 0.6667, 0.8333, 0.1707], ["N", 0.5, 0.0, 0.1707], ["N", 0.6667, 0.3333, 0.1707], ["N", 0.8333, 0.6667, 0.1707], ["N", 0.8333, 0.1667, 0.1707], ["Ga", 0.0, 0.5, 0.2103], ["Ga", 0.1667, 0.8333, 0.2103], ["Ga", 0.0, 0.0, 0.2103], ["Ga", 0.1667, 0.3333, 0.2103], ["Ga", 0.3333, 0.6667, 0.2103], ["Ga", 0.3333, 0.1667, 0.2103], ["Ga", 0.5, 0.5, 0.2103], ["Ga", 0.6667, 0.8333, 0.2103], ["Ga", 0.5, 0.0, 0.2103], ["Ga", 0.6667, 0.3333, 0.2103], ["Ga", 0.8333, 0.6667, 0.2103], ["Ga", 0.8333, 0.1667, 0.2103], ["N", 0.1667, 0.6667, 0.2232], ["N", 0.3333, 1.0, 0.2232], ["N", 0.1667, 0.1667, 0.2232], ["N", 0.3333, 0.5, 0.2232], ["N", 0.5, 0.8333, 0.2232], ["N", 0.5, 0.3333, 0.2232], ["N", 0.6667, 0.6667, 0.2232], ["N", 0.8333, 1.0, 0.2232], ["N", 0.6667, 0.1667, 0.2232], ["N", 0.8333, 0.5, 0.2232], ["N", 0.0, 0.8333, 0.2232], ["N", 1.0, 0.3333, 0.2232], ["H", 0.3333, 1.0, 0.2439], ["H", 0.1667, 0.1667, 0.2439], ["H", 0.3333, 0.5, 0.2439], ["H", 0.5, 0.8333, 0.2439], ["H", 0.6667, 0.6667, 0.2439], ["H", 0.6667, 0.1667, 0.2439], ["H", 0.8333, 0.5, 0.2439], ["H", 0.0, 0.8333, 0.2439], ["H", 1.0, 0.3333, 0.2439], ["Sr", 0.5437, 0.9826, 0.8712], ["Sr", 0.0053, 0.8788, 0.9339], ["Sr", 0.899, 0.2453, 0.8736], ["O", 0.509, 0.5203, 0.6039], ["Sr", 0.6501, 0.3457, 0.8681], ["O", 0.2949, 0.0254, 0.9134], ["Sr", 0.3811, 0.4737, 0.7593], ["Sr", 0.2668, 0.2095, 0.8024], ["O", 0.6472, 0.3119, 0.6078], ["O", 0.9116, 0.7092, 0.6702], ["O", 0.5643, 0.5708, 0.7241], ["O", 0.985, 0.4723, 0.6085], ["B", 0.7391, 0.8906, 0.9029], ["O", 0.4904, 0.6984, 0.9719], ["Sr", 0.0212, 0.8563, 0.7784], ["O", 0.5526, 0.0368, 0.7501], ["O", 0.3511, 0.5843, 0.9102], ["Sr", 0.2351, 0.8834, 0.8327], ["Sr", 0.3701, 0.0981, 0.7427], ["O", 0.0178, 0.2364, 0.6893], ["O", 0.8465, 0.0143, 0.8924], ["O", 0.6564, 0.858, 0.7961], ["Sr", 0.0669, 0.6969, 0.7029], ["Sr", 0.5866, 0.5924, 0.9383], ["O", 0.3661, 0.3892, 0.8423], ["O", 0.6198, 0.886, 0.9127], ["Sr", 0.1925, 0.3737, 0.9331], ["B", 0.0617, 0.2019, 0.6159], ["O", 0.3327, 0.6993, 0.6058], ["O", 0.2623, 0.2581, 0.7344], ["O", 0.5565, 0.2688, 0.7043], ["Sr", 0.5214, 0.5998, 0.8764], ["Sr", 0.0596, 0.0563, 0.7174], ["O", 0.5034, 0.9063, 0.8225], ["O", 0.6914, 0.8963, 0.7], ["O", 0.2328, 0.7273, 0.6663], ["Sr", 0.7447, 0.1695, 0.633], ["Sr", 0.9016, 0.8658, 0.8567], ["O", 0.9215, 0.5069, 0.8574], ["O", 0.225, 0.667, 0.8093], ["O", 0.4022, 0.6046, 0.8009], ["B", 0.2341, 0.9195, 0.8948], ["O", 0.1163, 0.9025, 0.8813], ["O", 0.6297, 0.8032, 0.8435], ["O", 0.751, 0.7707, 0.9029], ["O", 0.0512, 0.019, 0.8211], ["O", 0.1562, 0.3223, 0.868], ["Sr", 0.1582, 0.5753, 0.8827], ["B", 0.6263, 0.3254, 0.6803], ["O", 0.7838, 0.6715, 0.771], ["Sr", 0.3675, 0.9061, 0.6336], ["O", 0.9981, 0.0535, 0.96], ["Sr", 0.5546, 0.7302, 0.6251], ["Sr", 0.0773, 0.3811, 0.7395], ["Sr", 0.7038, 0.8173, 0.7498], ["O", 0.1398, 0.773, 0.9586], ["Sr", 0.1883, 0.5238, 0.639], ["Sr", 0.6297, 0.5978, 0.8088], ["Sr", 0.9889, 0.4513, 0.8094], ["O", 0.7969, 0.2263, 0.8268], ["Sr", 0.8206, 0.5205, 0.635], ["B", 0.2554, 0.4037, 0.8497], ["O", 0.1449, 0.9011, 0.7286], ["Sr", 0.9027, 0.0981, 0.7988], ["O", 0.4296, 0.5824, 0.6632], ["B", 0.6842, 0.9215, 0.6728], ["B", 0.8886, 0.6003, 0.8452], ["O", 0.7228, 0.3281, 0.9619], ["Sr", 0.6931, 0.4597, 0.747], ["Sr", 0.4249, 0.3124, 0.6277], ["O", 0.2873, 0.6151, 0.7364], ["O", 0.1746, 0.3161, 0.605], ["Sr", 0.7602, 0.1254, 0.9367], ["O", 0.1194, 0.4508, 0.9733], ["O", 0.9771, 0.6996, 0.8272], ["O", 0.8779, 0.4045, 0.7355], ["O", 0.5876, 0.9577, 0.6634], ["O", 0.2951, 0.0803, 0.605], ["O", 0.096, 0.332, 0.7865], ["Sr", 0.5611, 0.1471, 0.8035], ["O", 0.5299, 0.0163, 0.9608], ["O", 0.9282, 0.0006, 0.7566], ["Sr", 0.6847, 0.663, 0.6833], ["O", 0.291, 0.8352, 0.8882], ["O", 0.2957, 0.9947, 0.7886], ["O", 0.3963, 0.3487, 0.9693], ["O", 0.5153, 0.3501, 0.7832], ["Sr", 0.3877, 0.799, 0.9362], ["Sr", 0.3866, 0.3768, 0.6952], ["O", 0.7266, 0.2993, 0.67], ["O", 0.8184, 0.6638, 0.9586], ["Sr", 0.5065, 0.2144, 0.9347], ["O", 0.8575, 0.7223, 0.6062], ["O", 0.2475, 0.5216, 0.8403], ["O", 0.1671, 0.1697, 0.6646], ["O", 0.5739, 0.9884, 0.6032], ["O", 0.758, 0.5902, 0.8502], ["O", 0.0096, 0.2205, 0.6406], ["Sr", 0.7201, 0.1708, 0.7154], ["B", 0.2978, 0.6009, 0.8153], ["O", 0.988, 0.074, 0.6034], ["Sr", 0.3906, 0.817, 0.7738], ["Sr", 0.9776, 0.9015, 0.6405], ["Sr", 0.2946, 0.1887, 0.8756], ["O", 0.438, 0.1289, 0.8481], ["O", 0.592, 0.4124, 0.6654], ["Sr", 0.4122, 0.7367, 0.697], ["Sr", 0.9363, 0.5187, 0.945], ["B", 0.0678, 0.2089, 0.6669], ["O", 0.5067, 0.3902, 0.9014], ["B", 0.5945, 0.854, 0.8206], ["O", 0.7608, 0.8931, 0.6541], ["O", 0.6719, 0.1905, 0.899], ["O", 0.0034, 0.3947, 0.9142]]}, "structure_after_r2scan": {"lattice_angstrom": [[9.567, 5.524, 0.0], [-9.567, 5.524, 0.0], [0.0, 0.0, 49.406]], "sites_fractional": [["Ga", 0.9919, 0.4964, 0.5732], ["Ga", 0.1693, 0.8353, 0.5627], ["Ga", 0.0049, 0.0108, 0.5685], ["Ga", 0.1734, 0.3339, 0.5675], ["Ga", 0.3281, 0.6678, 0.5703], ["Ga", 0.3305, 0.1519, 0.5705], ["Ga", 0.5001, 0.5009, 0.5689], ["Ga", 0.6647, 0.8314, 0.5602], ["Ga", 0.5128, 0.9988, 0.5701], ["Ga", 0.6618, 0.3341, 0.5722], ["Ga", 0.8362, 0.674, 0.5714], ["Ga", 0.8327, 0.1681, 0.5614], ["N", 0.1584, 0.6616, 0.5559], ["N", 0.3431, 0.9951, 0.5547], ["N", 0.1719, 0.1671, 0.5546], ["N", 0.3327, 0.5041, 0.5554], ["N", 0.4969, 0.8287, 0.5539], ["N", 0.4939, 0.328, 0.5565], ["N", 0.6703, 0.6672, 0.5544], ["N", 0.8337, 0.9999, 0.554], ["N", 0.668, 0.1714, 0.5548], ["N", 0.8303, 0.5026, 0.5573], ["N", 0.0039, 0.8424, 0.5558], ["N", 0.0031, 0.3345, 0.5559], ["Ga", 0.1651, 0.664, 0.5159], ["Ga", 0.3359, 0.0013, 0.5153], ["Ga", 0.1687, 0.1672, 0.5156], ["Ga", 0.334, 0.5012, 0.5161], ["Ga", 0.4969, 0.8326, 0.5148], ["Ga", 0.4992, 0.332, 0.5169], ["Ga", 0.6671, 0.6639, 0.5149], ["Ga", 0.8349, 0.0003, 0.5137], ["Ga", 0.6646, 0.1682, 0.5153], ["Ga", 0.8325, 0.4998, 0.5175], ["Ga", 0.9988, 0.8338, 0.5155], ["Ga", 0.0028, 0.3364, 0.5155], ["N", 0.0, 0.5, 0.5024], ["N", 0.1667, 0.8333, 0.5024], ["N", 0.0, 0.0, 0.5024], ["N", 0.1667, 0.3333, 0.5024], ["N", 0.3333, 0.6667, 0.5024], ["N", 0.3333, 0.1667, 0.5024], ["N", 0.5, 0.5, 0.5024], ["N", 0.6667, 0.8333, 0.5024], ["N", 0.5, 0.0, 0.5024], ["N", 0.6667, 0.3333, 0.5024], ["N", 0.8333, 0.6667, 0.5024], ["N", 0.8333, 0.1667, 0.5024], ["Ga", 0.0, 0.5, 0.4628], ["Ga", 0.1667, 0.8333, 0.4628], ["Ga", 0.0, 0.0, 0.4628], ["Ga", 0.1667, 0.3333, 0.4628], ["Ga", 0.3333, 0.6667, 0.4628], ["Ga", 0.3333, 0.1667, 0.4628], ["Ga", 0.5, 0.5, 0.4628], ["Ga", 0.6667, 0.8333, 0.4628], ["Ga", 0.5, 0.0, 0.4628], ["Ga", 0.6667, 0.3333, 0.4628], ["Ga", 0.8333, 0.6667, 0.4628], ["Ga", 0.8333, 0.1667, 0.4628], ["N", 0.1667, 0.6667, 0.4498], ["N", 0.3333, 1.0, 0.4498], ["N", 0.1667, 0.1667, 0.4498], ["N", 0.3333, 0.5, 0.4498], ["N", 0.5, 0.8333, 0.4498], ["N", 0.5, 0.3333, 0.4498], ["N", 0.6667, 0.6667, 0.4498], ["N", 0.8333, 1.0, 0.4498], ["N", 0.6667, 0.1667, 0.4498], ["N", 0.8333, 0.5, 0.4498], ["N", 0.0, 0.8333, 0.4498], ["N", 1.0, 0.3333, 0.4498], ["Ga", 0.1667, 0.6667, 0.4102], ["Ga", 0.3333, 1.0, 0.4102], ["Ga", 0.1667, 0.1667, 0.4102], ["Ga", 0.3333, 0.5, 0.4102], ["Ga", 0.5, 0.8333, 0.4102], ["Ga", 0.5, 0.3333, 0.4102], ["Ga", 0.6667, 0.6667, 0.4102], ["Ga", 0.8333, 1.0, 0.4102], ["Ga", 0.6667, 0.1667, 0.4102], ["Ga", 0.8333, 0.5, 0.4102], ["Ga", 0.0, 0.8333, 0.4102], ["Ga", 1.0, 0.3333, 0.4102], ["N", 0.0, 0.5, 0.3972], ["N", 0.1667, 0.8333, 0.3972], ["N", 0.0, 0.0, 0.3972], ["N", 0.1667, 0.3333, 0.3972], ["N", 0.3333, 0.6667, 0.3972], ["N", 0.3333, 0.1667, 0.3972], ["N", 0.5, 0.5, 0.3972], ["N", 0.6667, 0.8333, 0.3972], ["N", 0.5, 0.0, 0.3972], ["N", 0.6667, 0.3333, 0.3972], ["N", 0.8333, 0.6667, 0.3972], ["N", 0.8333, 0.1667, 0.3972], ["Ga", 0.0, 0.5, 0.3576], ["Ga", 0.1667, 0.8333, 0.3576], ["Ga", 0.0, 0.0, 0.3576], ["Ga", 0.1667, 0.3333, 0.3576], ["Ga", 0.3333, 0.6667, 0.3576], ["Ga", 0.3333, 0.1667, 0.3576], ["Ga", 0.5, 0.5, 0.3576], ["Ga", 0.6667, 0.8333, 0.3576], ["Ga", 0.5, 0.0, 0.3576], ["Ga", 0.6667, 0.3333, 0.3576], ["Ga", 0.8333, 0.6667, 0.3576], ["Ga", 0.8333, 0.1667, 0.3576], ["N", 0.1667, 0.6667, 0.3447], ["N", 0.3333, 1.0, 0.3447], ["N", 0.1667, 0.1667, 0.3447], ["N", 0.3333, 0.5, 0.3447], ["N", 0.5, 0.8333, 0.3447], ["N", 0.5, 0.3333, 0.3447], ["N", 0.6667, 0.6667, 0.3447], ["N", 0.8333, 1.0, 0.3447], ["N", 0.6667, 0.1667, 0.3447], ["N", 0.8333, 0.5, 0.3447], ["N", 0.0, 0.8333, 0.3447], ["N", 1.0, 0.3333, 0.3447], ["H", 0.3333, 1.0, 0.324], ["H", 0.1667, 0.1667, 0.324], ["H", 0.3333, 0.5, 0.324], ["H", 0.5, 0.8333, 0.324], ["H", 0.6667, 0.6667, 0.324], ["H", 0.6667, 0.1667, 0.324], ["H", 0.8333, 0.5, 0.324], ["H", 0.0, 0.8333, 0.324], ["H", 1.0, 0.3333, 0.324], ["Ga", 0.0226, 0.4967, 0.002], ["Ga", 0.1616, 0.8279, 0.9951], ["Ga", 0.999, 0.0082, 0.9964], ["Ga", 0.1612, 0.3442, 0.9998], ["Ga", 0.3495, 0.6685, 0.0003], ["Ga", 0.3394, 0.1908, 0.9994], ["Ga", 0.4865, 0.4796, 0.0004], ["Ga", 0.6377, 0.8118, 0.9995], ["Ga", 0.4986, 0.0061, 0.9973], ["Ga", 0.6816, 0.3366, 0.9978], ["Ga", 0.8322, 0.6692, 0.9963], ["Ga", 0.8261, 0.1568, 0.0081], ["N", 0.1798, 0.6724, 0.0124], ["N", 0.3275, 0.0073, 0.009], ["N", 0.1653, 0.1756, 0.0117], ["N", 0.3323, 0.4973, 0.0143], ["N", 0.4974, 0.8445, 0.0148], ["N", 0.5159, 0.3329, 0.0146], ["N", 0.659, 0.6557, 0.0115], ["N", 0.8202, 0.9847, 0.0113], ["N", 0.6647, 0.1665, 0.0136], ["N", 0.8503, 0.5072, 0.0105], ["N", 0.999, 0.8378, 0.0103], ["N", 0.9915, 0.3213, 0.0164], ["Ga", 0.1699, 0.6695, 0.052], ["Ga", 0.3319, 0.0007, 0.0503], ["Ga", 0.1664, 0.1678, 0.0516], ["Ga", 0.3334, 0.5, 0.0531], ["Ga", 0.4998, 0.8355, 0.0531], ["Ga", 0.5023, 0.3331, 0.053], ["Ga", 0.6661, 0.6645, 0.0516], ["Ga", 0.8318, 0.995, 0.0524], ["Ga", 0.6635, 0.1667, 0.053], ["Ga", 0.8354, 0.5015, 0.051], ["Ga", 0.0003, 0.8337, 0.0505], ["Ga", 0.0004, 0.3332, 0.0548], ["N", 0.0, 0.5, 0.0655], ["N", 0.1667, 0.8333, 0.0655], ["N", 0.0, 0.0, 0.0655], ["N", 0.1667, 0.3333, 0.0655], ["N", 0.3333, 0.6667, 0.0655], ["N", 0.3333, 0.1667, 0.0655], ["N", 0.5, 0.5, 0.0655], ["N", 0.6667, 0.8333, 0.0655], ["N", 0.5, 0.0, 0.0655], ["N", 0.6667, 0.3333, 0.0655], ["N", 0.8333, 0.6667, 0.0655], ["N", 0.8333, 0.1667, 0.0655], ["Ga", 0.0, 0.5, 0.1051], ["Ga", 0.1667, 0.8333, 0.1051], ["Ga", 0.0, 0.0, 0.1051], ["Ga", 0.1667, 0.3333, 0.1051], ["Ga", 0.3333, 0.6667, 0.1051], ["Ga", 0.3333, 0.1667, 0.1051], ["Ga", 0.5, 0.5, 0.1051], ["Ga", 0.6667, 0.8333, 0.1051], ["Ga", 0.5, 0.0, 0.1051], ["Ga", 0.6667, 0.3333, 0.1051], ["Ga", 0.8333, 0.6667, 0.1051], ["Ga", 0.8333, 0.1667, 0.1051], ["N", 0.1667, 0.6667, 0.1181], ["N", 0.3333, 1.0, 0.1181], ["N", 0.1667, 0.1667, 0.1181], ["N", 0.3333, 0.5, 0.1181], ["N", 0.5, 0.8333, 0.1181], ["N", 0.5, 0.3333, 0.1181], ["N", 0.6667, 0.6667, 0.1181], ["N", 0.8333, 1.0, 0.1181], ["N", 0.6667, 0.1667, 0.1181], ["N", 0.8333, 0.5, 0.1181], ["N", 0.0, 0.8333, 0.1181], ["N", 1.0, 0.3333, 0.1181], ["Ga", 0.1667, 0.6667, 0.1577], ["Ga", 0.3333, 1.0, 0.1577], ["Ga", 0.1667, 0.1667, 0.1577], ["Ga", 0.3333, 0.5, 0.1577], ["Ga", 0.5, 0.8333, 0.1577], ["Ga", 0.5, 0.3333, 0.1577], ["Ga", 0.6667, 0.6667, 0.1577], ["Ga", 0.8333, 1.0, 0.1577], ["Ga", 0.6667, 0.1667, 0.1577], ["Ga", 0.8333, 0.5, 0.1577], ["Ga", 0.0, 0.8333, 0.1577], ["Ga", 1.0, 0.3333, 0.1577], ["N", 0.0, 0.5, 0.1707], ["N", 0.1667, 0.8333, 0.1707], ["N", 0.0, 0.0, 0.1707], ["N", 0.1667, 0.3333, 0.1707], ["N", 0.3333, 0.6667, 0.1707], ["N", 0.3333, 0.1667, 0.1707], ["N", 0.5, 0.5, 0.1707], ["N", 0.6667, 0.8333, 0.1707], ["N", 0.5, 0.0, 0.1707], ["N", 0.6667, 0.3333, 0.1707], ["N", 0.8333, 0.6667, 0.1707], ["N", 0.8333, 0.1667, 0.1707], ["Ga", 0.0, 0.5, 0.2103], ["Ga", 0.1667, 0.8333, 0.2103], ["Ga", 0.0, 0.0, 0.2103], ["Ga", 0.1667, 0.3333, 0.2103], ["Ga", 0.3333, 0.6667, 0.2103], ["Ga", 0.3333, 0.1667, 0.2103], ["Ga", 0.5, 0.5, 0.2103], ["Ga", 0.6667, 0.8333, 0.2103], ["Ga", 0.5, 0.0, 0.2103], ["Ga", 0.6667, 0.3333, 0.2103], ["Ga", 0.8333, 0.6667, 0.2103], ["Ga", 0.8333, 0.1667, 0.2103], ["N", 0.1667, 0.6667, 0.2232], ["N", 0.3333, 1.0, 0.2232], ["N", 0.1667, 0.1667, 0.2232], ["N", 0.3333, 0.5, 0.2232], ["N", 0.5, 0.8333, 0.2232], ["N", 0.5, 0.3333, 0.2232], ["N", 0.6667, 0.6667, 0.2232], ["N", 0.8333, 1.0, 0.2232], ["N", 0.6667, 0.1667, 0.2232], ["N", 0.8333, 0.5, 0.2232], ["N", 0.0, 0.8333, 0.2232], ["N", 1.0, 0.3333, 0.2232], ["H", 0.3333, 1.0, 0.2439], ["H", 0.1667, 0.1667, 0.2439], ["H", 0.3333, 0.5, 0.2439], ["H", 0.5, 0.8333, 0.2439], ["H", 0.6667, 0.6667, 0.2439], ["H", 0.6667, 0.1667, 0.2439], ["H", 0.8333, 0.5, 0.2439], ["H", 0.0, 0.8333, 0.2439], ["H", 1.0, 0.3333, 0.2439], ["Sr", 0.5139, 0.9818, 0.8707], ["Sr", 0.9834, 0.8777, 0.9327], ["Sr", 0.876, 0.2533, 0.8701], ["O", 0.5106, 0.5247, 0.6045], ["Sr", 0.614, 0.347, 0.8663], ["O", 0.2797, 0.0239, 0.9135], ["Sr", 0.3263, 0.4476, 0.7625], ["Sr", 0.2977, 0.1953, 0.8103], ["O", 0.6411, 0.3129, 0.6084], ["O", 0.8921, 0.7087, 0.6718], ["O", 0.5111, 0.5826, 0.7246], ["O", 0.9748, 0.4709, 0.6092], ["B", 0.7244, 0.9, 0.9027], ["O", 0.4892, 0.7027, 0.9718], ["Sr", 0.9954, 0.8691, 0.777], ["O", 0.5133, 0.0001, 0.7495], ["O", 0.3301, 0.5921, 0.9095], ["Sr", 0.2048, 0.876, 0.8324], ["Sr", 0.3411, 0.0988, 0.7426], ["O", 0.0682, 0.3029, 0.685], ["O", 0.8353, 0.0254, 0.8933], ["O", 0.6678, 0.8854, 0.8005], ["Sr", 0.0686, 0.7134, 0.703], ["Sr", 0.5749, 0.5922, 0.938], ["O", 0.3564, 0.3911, 0.845], ["O", 0.6028, 0.8955, 0.9111], ["Sr", 0.1738, 0.3772, 0.929], ["B", 0.0556, 0.2007, 0.6154], ["O", 0.3248, 0.7009, 0.606], ["O", 0.2341, 0.2478, 0.7332], ["O", 0.5351, 0.2705, 0.7063], ["Sr", 0.504, 0.6096, 0.8766], ["Sr", 0.031, 0.0551, 0.7156], ["O", 0.4848, 0.9075, 0.8228], ["O", 0.681, 0.9089, 0.7012], ["O", 0.2266, 0.7382, 0.6663], ["Sr", 0.7361, 0.1751, 0.6344], ["Sr", 0.8809, 0.8711, 0.8554], ["O", 0.8888, 0.5025, 0.8553], ["O", 0.1903, 0.6578, 0.8117], ["O", 0.3803, 0.6178, 0.7996], ["B", 0.2126, 0.9182, 0.895], ["O", 0.0916, 0.9019, 0.883], ["O", 0.6081, 0.8109, 0.8463], ["O", 0.737, 0.7806, 0.9041], ["O", 0.0494, 0.0278, 0.8221], ["O", 0.1425, 0.3281, 0.8693], ["Sr", 0.1344, 0.5778, 0.8797], ["B", 0.6062, 0.3267, 0.6823], ["O", 0.758, 0.6821, 0.7698], ["Sr", 0.3631, 0.9126, 0.6342], ["O", 0.996, 0.053, 0.9612], ["Sr", 0.5446, 0.7332, 0.6258], ["Sr", 0.0382, 0.3805, 0.7358], ["Sr", 0.6711, 0.8337, 0.7519], ["O", 0.13, 0.7724, 0.9595], ["Sr", 0.1791, 0.529, 0.6411], ["Sr", 0.6076, 0.6101, 0.8081], ["Sr", 0.946, 0.4541, 0.8006], ["O", 0.7897, 0.2276, 0.8225], ["Sr", 0.8079, 0.5233, 0.6366], ["B", 0.2451, 0.4075, 0.851], ["O", 0.1174, 0.9063, 0.7301], ["Sr", 0.9187, 0.1241, 0.7976], ["O", 0.4171, 0.5889, 0.6629], ["B", 0.6706, 0.9268, 0.6739], ["B", 0.8585, 0.5998, 0.8441], ["O", 0.7144, 0.329, 0.9617], ["Sr", 0.6589, 0.4647, 0.7472], ["Sr", 0.417, 0.3154, 0.6286], ["O", 0.2188, 0.6235, 0.7329], ["O", 0.172, 0.3148, 0.6053], ["Sr", 0.7462, 0.1367, 0.9336], ["O", 0.1172, 0.4506, 0.9727], ["O", 0.9475, 0.7037, 0.8268], ["O", 0.8175, 0.3617, 0.7472], ["O", 0.5755, 0.9639, 0.6642], ["O", 0.2967, 0.0857, 0.6053], ["O", 0.0835, 0.3604, 0.782], ["Sr", 0.5713, 0.1176, 0.7965], ["O", 0.5196, 0.0185, 0.9609], ["O", 0.9027, 0.0134, 0.7549], ["Sr", 0.6656, 0.6677, 0.6859], ["O", 0.2659, 0.8324, 0.8875], ["O", 0.2758, 0.9846, 0.7879], ["O", 0.393, 0.3459, 0.9704], ["O", 0.488, 0.3649, 0.7824], ["Sr", 0.3726, 0.8028, 0.9351], ["Sr", 0.3551, 0.3802, 0.6953], ["O", 0.7062, 0.2983, 0.6723], ["O", 0.8073, 0.6642, 0.9593], ["Sr", 0.4907, 0.2179, 0.9344], ["O", 0.8557, 0.7229, 0.6065], ["O", 0.2431, 0.527, 0.8413], ["O", 0.149, 0.1587, 0.6635], ["O", 0.5745, 0.9902, 0.6035], ["O", 0.7295, 0.5929, 0.85], ["O", 0.9997, 0.22, 0.6395], ["Sr", 0.6776, 0.1536, 0.7176], ["B", 0.2748, 0.602, 0.8157], ["O", 0.9836, 0.0723, 0.6031], ["Sr", 0.3203, 0.7939, 0.771], ["Sr", 0.9627, 0.9018, 0.6418], ["Sr", 0.2622, 0.1835, 0.8778], ["O", 0.4023, 0.1277, 0.848], ["O", 0.575, 0.4162, 0.6676], ["Sr", 0.397, 0.7336, 0.6992], ["Sr", 0.9265, 0.5243, 0.9447], ["B", 0.075, 0.2274, 0.6644], ["O", 0.4822, 0.3909, 0.9032], ["B", 0.5852, 0.8667, 0.8227], ["O", 0.7456, 0.893, 0.6557], ["O", 0.6499, 0.1963, 0.8965], ["O", 0.9817, 0.3979, 0.9127]]}, "definitions": "The barrier for holes is the channel's valence edge less the insulator's, and that for electrons is the insulator's conduction edge less the channel's. By our own rule, the glass's valence edge passes over one filled level for every 20 anions, which in oxides usually puts it 0.2 to 0.7 eV under the highest, and with nitrogen can put it further. Its conduction edge passes over up to as many empty levels that are spread over fewer than ten atoms.", "run_times": ["r²SCAN and HSE06 on the channel's crystal (4 atoms): 11 s on 16 vCPUs (Intel Xeon).", "melt, quench and vibrations of the glass with PET-MAD, 6 runs (105 atoms): 1,417 to 2,398 s each on 4 vCPUs (AMD EPYC).", "r²SCAN relaxation of the glass in the DFT code, 6 runs (105 atoms): 126 to 584 s each on 16 vCPUs (AMD EPYC, Intel Xeon).", "levels of the glass in the DFT code, once with HSE06 and twice with dielectric-dependent PBE0, 6 runs (105 atoms): 237 to 381 s each on 16 vCPUs (AMD EPYC, Intel Xeon).", "melt and quench of the insulator on the channel with PET-MAD, 10 runs (282 atoms): 996 to 1,590 s each on 16 vCPUs (AMD EPYC).", "r²SCAN relaxation of the stack in the DFT code, 10 runs (372 atoms): 498 to 1,105 s each on 16 vCPUs (AMD EPYC, Intel Xeon)."]}